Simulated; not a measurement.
{"formula": "Ho2Be2SiO7", "space_group": "P-42_1m", "property": "Seebeck coefficient against doping and temperature", "of": {"carriers": "holes"}, "method": {"name": "Boltzmann equation at a constant relaxation time, on r²SCAN's bands with spin–orbit coupling", "program": "VASP 6.6.1 and BoltzTraP2 26.3.1", "known_error": "In our only tests with gaps over 1 eV in r²SCAN, on three oxides and TiCoSb, whose gaps reach 2.2 eV, it fell short of all 14 measured coefficients, typically by a third."}, "notes": ["The bands are VASP's, with its own PAW files, since our DFT code can't give spin–orbit coupling with the PAW files that we made to hold 4f in the core. So their gap without the coupling can differ from the ground state's.", "BoltzTraP2 interpolated the bands from 66 k-points that symmetry leaves distinct, and misses further points near the edges by about 3 meV.", "Each mass is that of one parabolic band with as many holes and the same conductivity or Seebeck coefficient.", "The values without an axis are for grains of all orientations side by side.", "While one sign of carrier conducts, the coefficient depends on how the relaxation time changes with energy, and not on its length. The second set of values has scattering in proportion to the density of states, which in doped crystals missed measurements by more, nearly always falling short, and sometimes had the wrong sign.", "Doping only moves the Fermi level in the static crystal's bands, which is crude at 10²¹ per cm³. Phonon drag and polarons are left out, and whether the crystal can be so doped or so heated isn't calculated.", "The remaining notes are on the crystal's structure and ground state.", "Ho is calculated as trivalent, with its 4f electrons held in the core, so their moment and levels are left out. Its PAW file is pslibrary's, regenerated with an added f projector that was set by agreement with VASP.", "The gap in r²SCAN is usually too narrow, but the 4f levels that are left out, above all Pr's and Tb's, can really lie inside a wide gap, and make the real one narrower still."], "caution": "Some of these results are doubtful; see the notes after them.", "values": {"net_doping_per_cm3": [1e+18, 1e+19, 1e+20, 1e+21], "seebeck_coefficient_microvolt_per_K": {"300 K": [779, 581, 384, 195], "600 K": [850, 652, 454, 257], "900 K": [886, 688, 489, 292]}, "seebeck_coefficient_with_scattering_by_density_of_states_microvolt_per_K": {"300 K": [699, 501, 304, 127], "600 K": [822, 624, 426, 237], "900 K": [878, 680, 482, 287]}, "seebeck_coefficient_by_axis_microvolt_per_K": {"a": {"300 K": [797, 598, 401, 213], "600 K": [865, 667, 468, 271], "900 K": [896, 698, 500, 301]}, "c": {"300 K": [754, 556, 358, 167], "600 K": [819, 621, 423, 225], "900 K": [860, 662, 463, 266]}}, "conductivity_over_relaxation_time_1e18_per_ohm_m_s": {"300 K": [0.0038, 0.038, 0.37, 3.3], "600 K": [0.0022, 0.022, 0.22, 2.1], "900 K": [0.0017, 0.017, 0.17, 1.7]}, "conductivity_over_relaxation_time_by_axis_1e18_per_ohm_m_s": {"a": {"300 K": [0.0034, 0.034, 0.34, 3.1], "600 K": [0.0023, 0.023, 0.23, 2.2], "900 K": [0.0019, 0.019, 0.19, 1.8]}, "c": {"300 K": [0.0046, 0.046, 0.45, 3.7], "600 K": [0.0021, 0.021, 0.21, 1.9], "900 K": [0.0015, 0.015, 0.14, 1.4]}}, "fermi_level_below_the_valence_band_top_eV": {"300 K": [-0.18, -0.12, -0.06, 0.01], "600 K": [-0.42, -0.3, -0.18, -0.05], "900 K": [-0.67, -0.49, -0.31, -0.13]}, "conductivity_mass_in_electron_masses": {"300 K": [7.4, 7.4, 7.5, 8.6], "600 K": [13, 13, 13, 13], "900 K": [16, 16, 16, 17]}, "seebeck_mass_in_electron_masses": {"300 K": [9.2, 9.2, 9.2, 9.2], "600 K": [7.9, 7.9, 7.9, 7.7], "900 K": [7.0, 7.0, 7.0, 6.8]}, "highest_power_factor_over_relaxation_time_1e10_W_per_m_K2_s": {"300 K": 12, "600 K": 14, "900 K": 14}, "doping_at_that_power_factor_per_cm3": {"300 K": 1e+21, "600 K": 1e+21, "900 K": 1e+21}, "seebeck_coefficient_at_that_power_factor_microvolt_per_K": {"300 K": 195, "600 K": 257, "900 K": 292}, "gap_of_these_bands_eV": 5.82}, "structure": {"cell": {"a": 7.25, "c": 4.73}, "sites": [["Ho", "4e", 0.1586, 0.6586, 0.4923], ["Be", "4e", 0.3628, 0.8628, 0.0415], ["Si", "2a", 0, 0, 0], ["O", "2c", 0, 0.5, 0.8172], ["O", "4e", 0.3585, 0.8585, 0.7079], ["O", "8f", 0.0818, 0.1623, 0.7984]], "relaxed_in": "r²SCAN", "starting_structure": "a measured one from the Crystallography Open Database"}, "ground_state": {"method": "r²SCAN", "program": "our DFT code", "energy_above_hull_meV_per_atom": 0, "magnetic_order_without_4f_moments": "none"}, "notes_on_the_results": {"notes": ["The holes are so heavy that they may hop rather than move in bands, which the calculation assumes.", "The bands have a gap of 5.82 eV, against a gap of 5.84 eV without spin–orbit coupling. The 4f electrons of Ho are held in the core. That leaves out their moments, which would scatter the carriers, and their levels, which may lie in the gap and trap them.", "Within 0.3 eV of their top, the valence bands have maxima at A (one valley, shared by 2 bands), at Γ (one valley, 0.01 eV lower), at Γ (one valley, 0.04 eV lower), at M (one valley, 0.07 eV lower) and further off at other points. Valleys with a barrier of under 15 meV between them count as one.", "The highest power factor is sought among the dopings of 10¹⁷ to 10²¹ per cm³ that give the coefficient the carriers' own sign, and leave the Fermi level within 0.5 eV of the gap. At 300, 600 and 900 K it is still rising at one of those limits."]}, "run_times": {"this_property": ["VASP, r²SCAN single point, 2 runs (24 atoms): 2.8 min (24 k-points, light settings) and 4.0 min (72 k-points) on 4 vCPUs.", "VASP, r²SCAN single point with band energies (24 atoms, 48 k-points, bands at 40 k-points): 11 min on 4 vCPUs (Intel Xeon).", "VASP, r²SCAN+SOC single point with band energies, 3 runs (24 atoms, 48 k-points): from 15 min (bands at 26 k-points) to 33 min (bands at 55 k-points) on 16 vCPUs (AMD EPYC), summing to 68 min.", "BoltzTraP2, band interpolation and Boltzmann transport (24 atoms, 36 bands, 66 irreducible k-points): 10 s on 4 vCPUs (Intel Xeon).", "BoltzTraP2, band interpolation and search for valleys (24 atoms, 36 bands, 66 irreducible k-points): 3 s on 4 vCPUs (Intel Xeon).", "Together these used 19 vCPU-hours."]}}